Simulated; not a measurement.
{"formula": "TiVGeC", "space_group": "P-6m2", "property": "magnetic moments under pressure", "method": {"name": "r²SCAN, from cells of slightly less and more volume with the shape and atoms relaxed, at 0 K", "program": "dft", "known_error": "In our tests of r²SCAN on three strongly magnetic metals, the net moment's fall with pressure was within 12% of the measured one in two of them, but three times too small in YFe₂, and in 29 crystals whose d ln m/d ln V was 1 or more, another meta-GGA found no magnetic order in half, and typically differed by a factor of two in the rest."}, "caution": "The crystal's structure or ground state is in some doubt; see the notes after the results.", "values": {"log_moment_slope_with_log_volume": 5.2, "hydrostatic_bulk_modulus_GPa": 175}, "structure": {"cell": {"a": 3.038, "c": 12.506}, "sites": [["Ti", "2g", 0, 0, 0.3337], ["V", "2h", "1/3", "2/3", 0.1549], ["Ge", "1a", 0, 0, 0], ["Ge", "1d", "1/3", "2/3", 0.5], ["C", "2i", "2/3", "1/3", 0.2403]], "relaxed_in": "r²SCAN", "starting_structure": "a calculated one from the Open Quantum Materials Database"}, "ground_state": {"method": "r²SCAN", "program": "dft", "energy_above_hull_meV_per_atom": 15, "magnetic_order": "antiferromagnetic"}, "notes_on_the_results": {"notes": ["With 2% less and more volume (steps of 0.02 in ln V), and the shape and atoms relaxed, in the same magnetic order, the pressure changes by +3.68 and −3.31 GPa, which is a bulk modulus of 175 GPa. Each 1% of volume changes a by 0.37% and c by 0.26%.", "The integral of the spin density's size, which is 0.16 μB per atom, changes by −9.20% when squeezed and by +11.58% when stretched, so d ln m/d ln V is 5.20.", "The remaining notes are on the crystal's structure and ground state.", "DFT often gives a metal weak moments that the real one lacks, so this one's may not be real."]}, "run_times": {"this_property": ["r²SCAN relaxation in a fixed cell, 5 runs (16 atoms, 512 k-points, spin-polarised): from 33 s (3 steps) to 76 s (4 steps) on 16 vCPUs, summing to 4.6 min."]}}